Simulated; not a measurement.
{"material": "Fm-3m Co₂MnSi(111) on Cmcm YGe₃(001)", "family": "joints between two conductors", "design": {"substrate": "YGe3", "film": "Co2MnSi", "fit": 1}, "method": "One abrupt interface between two stoichiometric slabs in vacuum, at 0 K, with the film strained to the substrate. Indices are on the axes of each space group's standard setting. Each crystal was relaxed beforehand in r²SCAN+rVV10 in VASP. The learned potential PET-MAD ranked its faces and endings, and with D3 chose the arrangement, and but for magnetic metals and some other magnets set the film's thinning and inner displacements and each slab's far face, which DFT holds as they are. r²SCAN+rVV10 in our DFT code (PAW, 480 eV, dipole correction) relaxed up to 6 Å on each side of the interface, and the same atoms of each slab alone, for up to three pairs of endings. The values are those of the pair with the highest work of separation less the cost of its two cuts, which is the potential's less what the bare slabs gain in DFT.", "check_against_measurements": {"summary": "The works were compared with published values for 30 pairs. The 6 pairs of solid elements, whose values rest on estimated surface energies, were 0.27 J/m² off (root mean square), but the 24 of a metal on a carbide, nitride or boride, mostly measured as liquid drops and then raised by 28% (the median by which the solid metals' calculated surface energies exceed their liquids' measured surface tensions), were 1.3 J/m² too high on average, and their differences hardly beat predicting none (1.15 against 1.26 J/m²). The work functions of 41 faces, nearly all of elements, were 0.31 eV off, and 0.11 eV too low on average. Works between other compounds, and the distance, are unchecked. About a fifth of the library was added after this comparison: most of its magnets, ordered alloys and semimetals, every crystal of over 24 atoms, and those with Pr, Nd or a noble gas.", "properties": {"work of separation": {"bar": "missed, with an error in a change of 1.18 J/m², against a bar of 0.45 and 1.44 for predicting no change", "least_change_taken_as_resolved": "1.45 J/m²"}, "contact potential": {"bar": "missed, with an error in a change of 0.41 eV, against a bar of 0.30 and 0.82 for predicting no change", "least_change_taken_as_resolved": "0.45 eV"}}}, "warnings": ["Nothing tests how far the two crystals would react in time, or whether this interface could be grown. Other faces, endings or oxygen contents can give very different values."], "substrate": {"formula": "YGe3", "space_group": "Cmcm", "lattice_lengths_A": [3.998, 21.045, 3.886], "face": "(001)", "cells_in_the_ending": 1, "outer_planes_before_relaxing": "YGe₃, YGe₃ at 1.9 Å", "on_the_relaxed_bare_face": "each element's outermost atom lies at a depth of 0.0 Å for Ge and 0.1 Å for Y", "bare_work_function_eV": 4.1}, "film": {"formula": "Co2MnSi", "space_group": "Fm-3m", "lattice_lengths_A": [5.573, 5.573, 5.573], "face": "(111)", "cells_in_the_ending": 1, "outer_planes_before_relaxing": "Co, Mn at 0.8 Å, Co at 1.6 Å, Si at 2.4 Å", "on_the_relaxed_bare_face": "each element's outermost atom lies at a depth of 0.0 Å for Co, 0.8 Å for Mn and 2.3 Å for Si", "note": "The lattice lengths are the unstrained crystal's, and the bare levels the strained film's.", "bare_work_function_eV": 4.08}, "fit": "3 cells of Co₂MnSi(111) on 1 of YGe₃(001), with [10-1] along [100], in 42.1 Å² and 72 atoms; the film is strained by +2.8% and +1.5% in the plane and −2.3% along its normal", "values": {"work_of_separation_J_per_m2": 3.94, "shortest_distance_across_A": 2.37, "contact_potential_eV": -0.02}, "standard_errors": {"work_of_separation_J_per_m2": 0.5, "contact_potential_eV": 0.06, "shortest_distance_across_A": 0.02}, "definitions": {"work_of_separation_J_per_m2": "The energy to part the interface into two relaxed slabs, with the film still strained.", "shortest_distance_across_A": "The shortest distance between an atom of the substrate and one of the film.", "contact_potential_eV": "The film's work function less the substrate's, on the bare faces that join.", "standard_errors": "Rough allowances for tied endings, a field in a slab, charge in r²SCAN's bands or a semimetal's gap on the k-mesh. They aren't statistical, and leave out the method's own error."}, "search": ["the learned potential PET-MAD, with D3's dispersion, relaxed 48 placings of 3 pairs of endings, and has a work of separation of 4.07 J/m² for this one", "YGe₃ ends, before relaxing and in one cell of its face, in YGe₃, YGe₃ at 1.9 Å", "Co₂MnSi ends, before relaxing and in one cell of its face, in Co, Mn at 0.8 Å, Co at 1.6 Å, Si at 2.4 Å", "the potential has no spin, and was given Ni in place of Co", "in the search, ferromagnetic Co₂MnSi kept its bulk's structure throughout"], "other_endings": ["in the same DFT with Co₂MnSi ending in Mn, Co at 0.8 Å, Si at 1.6 Å, Co at 2.4 Å, which ranks 0.96 J/m² behind: contact potential +0.10 eV and work of separation 2.93 J/m², with a bare work function of 4.20 eV for Co₂MnSi and Co–Ge nearest across (its joined cell's furthest atom, of Ge, moved 0.65 Å)", "another pair of endings ties with the first, in this ranking or in the potential's alone, so its values could have come first"], "bonding": "shortest distance across 2.37 Å (Mn–Ge, the film's atom first); contacts within 1.17 times their covalent radii and 0.7 Å of both atoms' shortest: Mn–Ge 14.3 per nm² at 2.37–2.84 Å, Co–Ge 28.5 per nm² at 2.39–2.85 Å, Co–Y 4.8 per nm² at 2.73 Å, Mn–Y 2.4 per nm² at 2.76 Å", "structure": {"cell_A": [[3.998, 0.0, 0.0], [1.999, 10.523, 0.0], [0.0, 0.0, 38.4]], "symbols": "Y Ge Ge Ge Y Ge Ge Ge Y Ge Ge Ge Y Ge Ge Ge Y Ge Ge Ge Y Ge Ge Ge Si Co Mn Co Si Co Mn Co Si Co Mn Co Si Co Mn Co Si Co Mn Co Si Co Mn Co Si Co Mn Co Si Co Mn Co Si Co Mn Co Si Co Mn Co Si Co Mn Co Si Co Mn Co", "substrate_atoms": 24, "positions_from_the_learned_potential_A": [[2.0, 8.86, 7.84], [2.0, 0.54, 7.66], [4.01, 6.67, 7.94], [4.0, 4.26, 8.09], [4.0, 1.76, 9.67], [4.0, 9.81, 9.79], [2.0, 4.0, 9.82], [2.01, 6.47, 9.67], [2.0, 8.76, 11.74], [2.0, 0.79, 11.75], [4.0, 6.52, 11.9], [4.01, 4.05, 11.8], [4.0, 1.75, 13.67], [4.0, 9.62, 13.68], [2.0, 3.99, 13.58], [2.0, 6.48, 13.74], [2.0, 8.82, 15.83], [2.0, 0.58, 15.6], [4.0, 6.67, 15.52], [4.01, 4.25, 15.7], [4.0, 1.86, 17.21], [4.0, 10.19, 18.17], [2.0, 4.1, 17.45], [2.0, 6.83, 18.13], [2.0, 9.11, 30.74], [4.0, 10.28, 29.95], [4.0, 7.94, 29.17], [2.0, 9.11, 28.38], [4.0, 10.28, 27.6], [4.0, 7.94, 26.81], [2.0, 9.11, 26.03], [4.0, 10.28, 25.24], [4.0, 7.94, 24.45], [2.0, 9.11, 23.67], [4.0, 10.28, 22.88], [4.0, 7.94, 22.1], [2.0, 9.11, 21.31], [4.0, 10.28, 20.53], [4.0, 7.94, 19.74], [2.0, 9.11, 18.95], [2.0, 2.09, 30.74], [4.0, 3.26, 29.95], [4.0, 0.93, 29.17], [2.0, 2.09, 28.38], [4.0, 3.26, 27.6], [4.0, 0.93, 26.81], [2.0, 2.09, 26.03], [4.0, 3.26, 25.24], [4.0, 0.93, 24.45], [2.0, 2.09, 23.67], [4.0, 3.26, 22.88], [4.0, 0.93, 22.1], [2.0, 2.09, 21.31], [4.0, 3.26, 20.53], [4.0, 0.93, 19.74], [2.0, 2.09, 18.95], [4.0, 5.6, 30.74], [2.0, 6.77, 29.95], [2.0, 4.43, 29.17], [4.0, 5.6, 28.38], [2.0, 6.77, 27.6], [2.0, 4.43, 26.81], [4.0, 5.6, 26.03], [2.0, 6.77, 25.24], [2.0, 4.43, 24.45], [4.0, 5.6, 23.67], [2.0, 6.77, 22.88], [2.0, 4.43, 22.1], [4.0, 5.6, 21.31], [2.0, 6.77, 20.53], [2.0, 4.43, 19.74], [4.0, 5.6, 18.95]], "relaxed_positions_A": [[2.0, 8.86, 7.84], [2.0, 0.54, 7.66], [4.01, 6.67, 7.94], [4.0, 4.26, 8.09], [4.0, 1.76, 9.67], [4.0, 9.81, 9.79], [2.0, 4.0, 9.82], [2.01, 6.47, 9.67], [2.0, 8.76, 11.74], [2.0, 0.79, 11.75], [4.0, 6.52, 11.9], [4.01, 4.05, 11.8], [4.0, 1.76, 13.68], [4.0, 9.63, 13.64], [2.0, 4.05, 13.61], [2.0, 6.51, 13.67], [2.0, 8.78, 15.8], [2.0, 0.6, 15.56], [4.0, 6.59, 16.29], [4.01, 4.19, 15.74], [4.0, 1.73, 17.27], [4.0, 10.13, 18.17], [2.01, 3.84, 17.46], [1.99, 6.8, 18.1], [1.99, 8.91, 30.81], [3.99, 10.08, 30.03], [3.99, 7.74, 29.24], [1.99, 8.91, 28.45], [3.99, 10.08, 27.67], [3.99, 7.74, 26.88], [1.99, 8.91, 26.1], [3.99, 10.08, 25.31], [3.99, 7.74, 24.53], [2.0, 8.9, 23.7], [3.99, 10.07, 22.95], [3.99, 7.75, 22.1], [2.0, 8.92, 21.33], [3.99, 10.1, 20.59], [3.99, 7.8, 19.62], [2.0, 9.07, 18.92], [1.99, 1.89, 30.81], [3.99, 3.06, 30.03], [3.99, 0.72, 29.24], [1.99, 1.89, 28.45], [3.99, 3.06, 27.67], [3.99, 0.72, 26.88], [1.99, 1.89, 26.1], [3.99, 3.06, 25.31], [3.99, 0.72, 24.53], [2.0, 1.9, 23.71], [3.99, 3.09, 22.91], [3.99, 0.73, 22.17], [1.99, 1.93, 21.39], [3.99, 3.1, 20.51], [3.99, 0.74, 19.84], [2.0, 1.9, 19.12], [3.99, 5.4, 30.81], [1.99, 6.57, 30.03], [1.99, 4.23, 29.24], [3.99, 5.4, 28.45], [1.99, 6.57, 27.67], [1.99, 4.23, 26.88], [3.99, 5.4, 26.1], [1.99, 6.57, 25.31], [1.99, 4.23, 24.53], [3.99, 5.41, 23.68], [1.99, 6.59, 22.9], [1.99, 4.27, 22.15], [3.99, 5.43, 21.26], [1.99, 6.62, 20.49], [1.99, 4.27, 19.79], [3.99, 5.39, 18.74]], "largest_force_eV_per_A": 0.075}, "run_times": ["structure search with the learned potential PET-MAD and D3 (72 atoms): 115 s on 16 vCPUs (Intel Xeon).", "r²SCAN+rVV10 relaxation of a slab in our DFT code, 5 runs (24 to 72 atoms): 47 to 3,793 s each on 16 vCPUs (Intel Xeon).", "r²SCAN+rVV10 single point of a slab in our DFT code, 5 runs (24 to 72 atoms): 63 to 2,321 s each on 16 vCPUs (Intel Xeon)."]}